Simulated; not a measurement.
{"formula": "Y4N2S3", "space_group": "Pnnm", "property": "point defect", "of": {"defect": "N vacancy"}, "method": {"name": "DD-RSH-CAM supercell at one k-point, with the atoms held where r²SCAN left them after a search in PBEsol, and corrected for its size", "program": "VASP 6.6.1, with our DFT code for the band gap and the permittivities, and pydefect 0.10.1 for the correction", "known_error": "Seven anion vacancies' levels were 0.2 eV from measured ones on average."}, "notes": ["Charges from +3 to +1 were calculated, in a supercell of 72 atoms whose images lie 10.1 Å apart. There, at one mean-value k-point, away from Γ, VASP relaxed six defect structures with PBEsol, and then, with r²SCAN, the best at each charge that the defect held. A relaxation stops, often at its first step in the second functional, once it is predicted to gain under 4 meV more in the first or 8 meV in the second, and that gain is counted. One that runs out of steps may have up to 50 meV left. The size correction (after Kumagai and Oba) uses a static permittivity of 14.9 to 16.5 by axis.", "The remaining notes are on the crystal's structure and ground state.", "The gap in r²SCAN is typically 20 to 30% too narrow, by our tests."], "caution": "Some of these results are doubtful; see the notes after them.", "structure": {"cell": {"a": 6.567, "b": 14.654, "c": 3.807}, "sites": [["Y", "4g", 0.213, 0.4366, 0], ["Y", "4g", 0.2849, 0.1552, 0], ["N", "4g", 0.1231, 0.5835, 0], ["S", "2a", 0, 0, 0], ["S", "4g", 0.2974, 0.7972, 0]], "relaxed_in": "r²SCAN", "starting_structure": "a calculated one from the Materials Project"}, "values": {"stable_charges": null, "transition_levels": null}, "ground_state": {"method": "r²SCAN", "program": "our DFT code", "energy_above_hull_meV_per_atom": 42, "magnetic_order": "none"}, "notes_on_the_results": {"notes": ["VASP then ran DD-RSH-CAM on three of the defect's structures and on the perfect cell, with the atoms held. Those are the states that were stable in r²SCAN or might become so, and the hybrid hasn't tested any other charge. The valence-band top is the perfect cell's highest level, moved by r²SCAN's step from its k-point to the true top, and the gap of 2.5 eV is DD-RSH-CAM's by our DFT code. DD-RSH-CAM's share of exact exchange falls from 100% at short range to 16% at long range, which is the inverse of the crystal's electronic permittivity, and is half way between at 0.4 Å.", "Its levels in DD-RSH-CAM aren't settled, since at a charge of +1 a carrier has a wide orbital, which in so small a cell gains up to 0.3 eV too much by exchange with itself.", "Counting from the valence-band top, the study from r²SCAN's energies, in HSE06's gap of 2.1 eV, has (+3/+2) at 1.25 eV; (+2/+1) at 2.04 eV; (+1/0) not settled. That puts (+3/+2) 0.88 eV and (+2/+1) 0.09 eV below HSE06's conduction-band bottom.", "These further numbers aren't settled. By DD-RSH-CAM's own states, at +3, +2 and +1, (+3/+2) lies 0.99 eV below the conduction-band bottom, and (+2/+1) lies 0.43 eV below the conduction-band bottom. The energy of so spread an electron depends on the cell. At its one k-point, the perfect crystal's lowest empty level lies 0.33 eV above the conduction-band bottom, and the electron gains up to 0.26 eV by exchange with itself.", "The remaining notes are on the crystal's structure and ground state.", "The crystal lies 42 meV per atom above another structure of this formula, one from the Materials Project in space group C2/m."]}, "run_times": {"this_property": ["Our DFT code, r²SCAN DFPT permittivity and Born charges with their ground state (18 atoms, 40 k-points, further k-points of its own for the field's response): 42 s on 16 vCPUs (Intel Xeon).", "Our DFT code, RPA@r²SCAN dielectric matrix at one q-point with its ground state (18 atoms, 2 k-points, 1,528 empty bands, 150 eV screening cutoff): 55 s on 16 vCPUs (Intel Xeon).", "Our DFT code, DD-RSH-CAM single point (18 atoms, 40 k-points): 2.2 min on 16 vCPUs (Intel Xeon).", "Our DFT code, DD-RSH-CAM's screened stand-in single point with band energies (18 atoms, 40 k-points, bands at 3 k-points): 4.2 min on 16 vCPUs (Intel Xeon).", "Our DFT code, r²SCAN single point (18 atoms, 24 k-points): 20 s on 4 vCPUs (Intel Xeon).", "Our DFT code, HSE06 single point with band energies (18 atoms, 40 k-points, bands at 3 k-points): 3.3 min on 16 vCPUs (Intel Xeon).", "Our DFT code, r²SCAN single point with band energies (18 atoms, 64 k-points, bands at 4 k-points): 29 s on 4 vCPUs (Intel Xeon).", "Our DFT code, r²SCAN DFPT Γ-point phonons, permittivity and Born charges with their ground state (18 atoms, 40 k-points, further k-points of its own for the field's response): 53 s on 16 vCPUs (Intel Xeon).", "pydefect, finite-size charge corrections, 12 runs: 2 to 4 s each on 4 vCPUs (AMD EPYC), summing to 35 s.", "Its runs, timed or not, include those on the perfect crystal, and the semilocal search for the defect's structures."]}}